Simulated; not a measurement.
{"formula": "In3Sn2", "space_group": "Immm", "property": "orbital make-up of the electronic states", "method": {"name": "r²SCAN, with Löwdin's projections of the states", "program": "our DFT code", "known_error": "In our tests on 61 crystals, our DFT code and VASP agreed within 0.05 eV on a centre and 1 point on a share nine times in ten, but another choice of orbitals often changes a share by 10 to 60% of itself, and typically moves a centre by 0.1 eV, or by 0.3 for an early metal's d and 0.7 for a metal's p."}, "notes": ["Our DFT code projects the states on free atoms' orbitals, made orthogonal by Löwdin's method, and our own script averages over energy, so counts and shares are approximate.", "A shell's centre is the mean energy of the middle 80% of its filled states, over all its element's atoms, and its marks are the means around their 10% and 90% points. Its count includes its share of the bonds, so a formally empty shell has one too.", "Energies are from the Fermi level, and states are counted down to −17 eV. A shell may have gaps between its marks, so its centre is a mean and needn't be a level. Weight in a distant band can pull a mark far out, and the centre too.", "Densities of states are of both spins, and are converged to about 5%, except beside narrow peaks and in dips. Those at the Fermi level are averaged over about 0.1 eV, so beside a steep edge they take in its tail.", "The rest of the states lies in shells that aren't named, such as most elements' outer s, or in no orbital, as between the atoms.", "These states are calculated without spin–orbit coupling, which would split In 5p and Sn 5p.", "The remaining notes are on the crystal's structure and ground state.", "r²SCAN puts grey tin, the reference for Sn, about 0.1 eV per atom too far below white tin, the metal (against the real difference in Mehl et al., arXiv:2010.07168). So a metal's formation energy can be about 0.1 eV too high for each Sn atom, as our fit to measured intermetallics also finds, with a wide scatter. That changes its energy above the hull only where elemental Sn is a competing phase."], "values": {"filled_shells": {"In 5s": {"electrons_per_atom": 1.4, "centre_eV": -4.48, "lower_mark_eV": -8.3, "upper_mark_eV": -1.0}, "In 5p": {"electrons_per_atom": 1.7, "centre_eV": -3.85, "lower_mark_eV": -8.8, "upper_mark_eV": -0.6}, "Sn 5s": {"electrons_per_atom": 1.6, "centre_eV": -6.47, "lower_mark_eV": -9.7, "upper_mark_eV": -1.9}, "Sn 5p": {"electrons_per_atom": 2.3, "centre_eV": -3.1, "lower_mark_eV": -7.6, "upper_mark_eV": -0.5}}, "states_at_the_fermi_level_per_eV_per_atom": 0.47, "mean_states_per_eV_per_atom_in_ranges_from_the_fermi_level": {"−1.5 to 0 eV": 0.46, "−0.3 to 0 eV": 0.49, "0 to 0.3 eV": 0.46, "0 to 1.5 eV": 0.49}, "shares_at_the_fermi_level_percent": {"Sn 5p": 38, "In 5p": 35, "In 5s": 16, "Sn 5s": 8, "the rest": 3}, "states_at_the_fermi_level_per_eV_per_atom_of_its_element": {"In 5s": 0.13, "In 5p": 0.28, "Sn 5s": 0.088, "Sn 5p": 0.45}}, "structure": {"cell": {"a": 3.207, "b": 5.271, "c": 15.901}, "sites": [["In", "2a", 0, 0, 0], ["In", "4i", 0, 0, 0.1966], ["Sn", "4i", 0, 0, 0.3978]], "relaxed_in": "r²SCAN", "starting_structure": "a calculated one from the Alexandria database"}, "ground_state": {"method": "r²SCAN", "program": "our DFT code", "energy_above_hull_meV_per_atom": 101, "magnetic_order": "none"}, "notes_on_the_results": {"notes": ["Within 1.5 eV of the Fermi level the density of states, per eV and atom and averaged over about 0.1 eV, is highest (0.53) at the upper end of that range. Within 1.5 eV of the Fermi level it is lowest (0.43) at −0.70 eV."]}, "run_times": {"this_property": ["Our DFT code, r²SCAN single point with density of states (5 atoms, 11×11×11 k-mesh, 21×21×21 k-mesh for the density of states): 48 s on 16 vCPUs (Intel Xeon)."]}}